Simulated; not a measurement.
{"formula": "RbPb2Br5", "space_group": "I4/mcm", "property": "the gap in a hybrid made for molecules, with unscreened exchange at long range", "method": {"name": "a long-range corrected hybrid, starting from the crystal as relaxed in r²SCAN+rVV10", "program": "dft", "settings": {"hybrid": "CAM-B3LYP"}, "run_in": "CAM-B3LYP", "as_run": ["The DFT code calculated the crystal as relaxed in r²SCAN+rVV10, with no atom moved, in CAM-B3LYP, which has 19% exact exchange at short range and 65% at long range, with parameters fitted to molecules."], "in_general": "CAM-B3LYP (Yanai et al., 2004) and LC-ωPBE (Vydrov and Scuseria, 2006) lack a crystal's screening. Spin–orbit coupling and zero-point motion are left out. Allowing for those, in our tests CAM-B3LYP's gaps were 1 to 3 eV too wide in semiconductors and main-group oxides, and LC-ωPBE's 4 to 5, reaching 5 and 7 with partly filled d shells. CAM-B3LYP was within about 1 eV in alkali halides and alkaline-earth fluorides. The DFT code gives the levels and the moments. Our own scripts find the band edges, taking levels between the k-mesh's points from a like hybrid of shorter range.", "caveats": ["Spin–orbit coupling, which is left out, may narrow this gap. In our tests on 186 insulators with lead, pooled over methods from PBE and r²SCAN to hybrids and G₀W₀, it took 0.3 eV off the gap in the median, and up to 1.4."]}, "notes": ["The DFT code calculated the crystal as relaxed in r²SCAN+rVV10, with no atom moved, in CAM-B3LYP, which has 19% exact exchange at short range and 65% at long range, with parameters fitted to molecules."], "values": {"band_gap_by_CAM-B3LYP_in_eV": 6.45}, "structure": {"cell": {"a": 8.394, "c": 14.41}, "sites": [["Rb", "4a", 0, 0, 0.25], ["Pb", "8h", 0.1633, 0.6633, 0], ["Br", "4c", 0, 0, 0], ["Br", "16l", 0.1549, 0.6549, 0.3629]], "relaxed_in": "r²SCAN+rVV10", "starting_structure": "a measured one from the Crystallography Open Database"}, "notes_on_the_results": {"notes": ["Band gap (CAM-B3LYP): 6.45 eV, indirect, from a point near k = (0.56, 0, 0.03) to the zone-boundary point k = (0, 0, 1). The least direct gap is 6.60 eV, at the zone-boundary point k = (0, 0, 1). Spin–orbit coupling, which is left out, may narrow this gap. In our tests on 186 insulators with lead, pooled over methods from PBE and r²SCAN to hybrids and G₀W₀, it took 0.3 eV off the gap in the median, and up to 1.4. r²SCAN+rVV10's own gap is 3.35 eV, and its least direct gap is 3.48 eV. Here k is in the reciprocal axes of the conventional cell."]}, "run_times": {"this_calculation": ["CAM-B3LYP single point (16 atoms, 16 k-points): 48 s on 16 vCPUs (Intel Xeon).", "The DFT code, double-range-separated hybrid single point with band energies (16 atoms, 16 k-points, bands at 3 k-points): 82 s on 16 vCPUs (AMD EPYC).", "Together these used 35 vCPU-minutes."]}}